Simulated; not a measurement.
{"formula": "Sr2ZnN2", "space_group": "I4/mmm", "property": "point defect", "of": {"defect": "N vacancy"}, "method": {"name": "DD-RSH-CAM supercell at one k-point, with the atoms held where r²SCAN left them after a search in PBEsol, and corrected for its size", "program": "VASP 6.6.1, with our DFT code for the band gap and the permittivities, and pydefect 0.10.1 for the correction", "known_error": "Seven anion vacancies' levels were 0.2 eV from measured ones on average."}, "notes": ["Charges from +3 to +1 were calculated, in a supercell of 60 atoms whose images lie 10.9 Å apart. There, at one mean-value k-point, away from Γ, VASP relaxed four defect structures with PBEsol, and then, with r²SCAN, the best at each charge that the defect held. A relaxation stops, often at its first step in the second functional, once it is predicted to gain under 4 meV more in the first or 8 meV in the second, and that gain is counted. One that runs out of steps may have up to 50 meV left. The size correction (after Kumagai and Oba) uses a static permittivity of 15.4.", "A shallow level's depth isn't the hybrid's own, since the model takes its mass and permittivity from the study in r²SCAN.", "The remaining notes are on the crystal's structure and ground state.", "The gap in r²SCAN is typically 20 to 30% too narrow, by our tests."], "caution": "Some of these results are doubtful; see the notes after them.", "structure": {"cell": {"a": 3.853, "c": 12.773}, "sites": [["Sr", "4e", 0, 0, 0.3415], ["Zn", "2a", 0, 0, 0], ["N", "4e", 0, 0, 0.1425]], "relaxed_in": "r²SCAN", "starting_structure": "a measured one from the Crystallography Open Database"}, "values": {"host_band_gap_eV": 1.99, "stable_charges": [1, 0], "further_charges_may_be_stable": true, "transition_levels": [{"charges": "+1/0", "above_valence_band_eV": 1.97, "below_conduction_band_eV": 0.02, "kind": "shallow donor"}]}, "ground_state": {"method": "r²SCAN", "program": "our DFT code", "energy_above_hull_meV_per_atom": 0, "magnetic_order": "none"}, "notes_on_the_results": {"notes": ["VASP then ran DD-RSH-CAM on one of the defect's structures and on the perfect cell, with the atoms held. Those are the states that were stable in r²SCAN or might become so, and the hybrid hasn't tested any other charge. The valence-band top is the perfect cell's highest level, moved by r²SCAN's step from its k-point to the true top, and the gap of 2.0 eV is DD-RSH-CAM's by our DFT code. DD-RSH-CAM's share of exact exchange falls from 100% at short range to 18% at long range, which is the inverse of the crystal's electronic permittivity, and is half way between at 0.4 Å.", "As the Fermi level rises through the gap, the defect's charge goes from +1 to 0. (+1/0) is shallow: no supercell had that charge, and a hydrogen-like model with a calculated band mass of 0.37 free-electron masses binds it by roughly 0.022 eV. No negative state was found to be stable in the gap.", "Counting from the valence-band top, the study from r²SCAN's energies, in HSE06's gap of 1.7 eV, has (+1/0) shallow, about 0.022 eV from the conduction-band bottom by a hydrogen-like model.", "At a charge of +1, its nearest Zn (at first 1.82 Å away) moves about 0.1 Å inwards.", "No run was made at a charge of 0, so a deeper state there isn't ruled out. No run was made at a negative charge, since the search stops where PBEsol shows no level of the defect's own for more electrons, so such a state isn't ruled out."]}, "run_times": {"this_property": ["Our DFT code, r²SCAN DFPT permittivity and Born charges with their ground state (5 atoms, 243 k-points, further k-points of its own for the field's response): 24 s on 4 vCPUs (AMD EPYC).", "Our DFT code, RPA@r²SCAN dielectric matrix at one q-point with its ground state (5 atoms, 9 k-points, 851 empty bands, 150 eV screening cutoff): 10 s on 4 vCPUs (AMD EPYC).", "Our DFT code, DD-RSH-CAM single point (5 atoms, 147 k-points): 19 s on 16 vCPUs (AMD EPYC).", "Our DFT code, DD-RSH-CAM's screened stand-in single point with band energies (5 atoms, 147 k-points, bands at 3 k-points): 32 s on 16 vCPUs (AMD EPYC).", "Our DFT code, r²SCAN single point (5 atoms, 100 k-points): 5 s on 4 vCPUs (AMD EPYC).", "Our DFT code, HSE06 single point with band energies (5 atoms, 147 k-points, bands at 3 k-points): 39 s on 16 vCPUs (AMD EPYC).", "Our DFT code, r²SCAN single point with band energies (5 atoms, 243 k-points, bands at 4 k-points): 7 s on 4 vCPUs (AMD EPYC).", "Our DFT code, r²SCAN DFPT Γ-point phonons, permittivity and Born charges with their ground state (5 atoms, 243 k-points, further k-points of its own for the field's response): 18 s on 16 vCPUs (AMD EPYC).", "pydefect, finite-size charge corrections, 6 runs: 2 s each on 4 vCPUs, summing to 12 s.", "Its runs, timed or not, include those on the perfect crystal, and the semilocal search for the defect's structures."]}}